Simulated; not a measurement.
{"formula": "C14H16O3S", "space_group": "P-1", "property": "Bader charges", "method": {"name": "r²SCAN+rVV10, with Bader's analysis of the density", "program": "our DFT code", "known_error": "In our tests on over 100 crystals, our DFT code's and VASP's mean charges of an element differed by 0.01 e in the median, and by about 0.3 e at most, in perchlorates, where our DFT code's match a calculation with all the electrons."}, "notes": ["Sites are numbered by element in the order of the structure's list, and are given only where an element's atoms differ by 0.05 e or more.", "A Bader charge is not an oxidation state: in a salt it's usually smaller, and in an alloy it also counts how the atoms share the space.", "Our own script averages the atoms' charges, and gives any maximum of the density on a bond between two like atoms of a non-metal or metalloid to those atoms.", "The remaining notes are on the crystal's structure and ground state.", "In a crystal of molecules, the gap in r²SCAN+rVV10 was typically 35 to 45% narrower than by G₀W₀ in our tests."], "structure": {"cell": {"a": 5.061, "b": 7.713, "c": 16.481, "alpha": 97.39, "beta": 93.52, "gamma": 89.81}, "sites": [["C", "2i", 0.0346, 0.0754, 0.1427], ["C", "2i", 0.0351, 0.8732, 0.7794], ["C", "2i", 0.1199, 0.3062, 0.0528], ["C", "2i", 0.1712, 0.5503, 0.7098], ["C", "2i", 0.2247, 0.1507, 0.0922], ["C", "2i", 0.2416, 0.9901, 0.7642], ["C", "2i", 0.1933, 0.7146, 0.4957], ["C", "2i", 0.2798, 0.1072, 0.8361], ["C", "2i", 0.2443, 0.8467, 0.3645], ["C", "2i", 0.3977, 0.0048, 0.6988], ["C", "2i", 0.3657, 0.7276, 0.4242], ["C", "2i", 0.3817, 0.7471, 0.2207], ["C", "2i", 0.4121, 0.8635, 0.2938], ["C", "2i", 0.4656, 0.2405, 0.8458], ["H", "2i", 0.0475, 0.7984, 0.3415], ["H", "2i", 0.0039, 0.651, 0.4752], ["H", "2i", 0.1268, 0.4463, 0.6597], ["H", "2i", 0.1912, 0.578, 0.9818], ["H", "2i", 0.1489, 0.8444, 0.5267], ["H", "2i", 0.1966, 0.4948, 0.7673], ["H", "2i", 0.2149, 0.9769, 0.398], ["H", "2i", 0.2809, 0.0526, 0.0422], ["H", "2i", 0.2333, 0.6444, 0.2158], ["H", "2i", 0.353, 0.6163, 0.6989], ["H", "2i", 0.3733, 0.9135, 0.643], ["H", "2i", 0.2896, 0.6396, 0.541], ["H", "2i", 0.4059, 0.1936, 0.1284], ["H", "2i", 0.4377, 0.2218, 0.553], ["H", "2i", 0.3971, 0.5973, 0.3911], ["H", "2i", 0.4913, 0.3302, 0.9019], ["O", "2i", 0.1106, 0.0674, 0.8932], ["O", "2i", 0.1389, 0.6823, 0.9535], ["O", "2i", 0.2709, 0.4099, 0.0288], ["S", "2i", 0.1041, 0.2985, 0.2887]], "relaxed_in": "r²SCAN+rVV10", "starting_structure": "a measured one from the Crystallography Open Database"}, "values": {"mean_charges_e": {"C": 0.17, "H": 0.08, "O": -1.21, "S": 0.08}, "charges_of_unlike_sites_e": {"C1": 0.46, "C2": -0.11, "C3": 1.7, "C4": -0.13, "C5": 0.02, "C6": -0.01, "C7": -0.01, "C8": 0.4, "C9": 0.03, "C10": -0.03, "C11": 0.04, "C12": -0.03, "C13": 0.0, "C14": 0.0, "H1": 0.01, "H2": 0.0, "H3": 0.05, "H4": 0.66, "H5": 0.0, "H6": 0.06, "H7": 0.01, "H8": 0.1, "H9": 0.05, "H10": 0.06, "H11": 0.05, "H12": 0.0, "H13": 0.1, "H14": -0.01, "H15": -0.01, "H16": 0.11, "O1": -1.15, "O2": -1.23, "O3": -1.26}, "mean_basin_volumes_Å3": {"C": 9.3, "H": 6.6, "O": 16.4, "S": 27.1}}, "ground_state": {"method": "r²SCAN+rVV10", "program": "our DFT code", "energy_above_hull_meV_per_atom": 148, "magnetic_order": "none"}, "notes_on_the_results": {"notes": ["The basins leave out 2% of the cell, where the density is under 0.001 electrons per bohr³.", "The remaining notes are on the crystal's structure and ground state.", "Its volume ends 9% smaller than in the measured structure from which it began. The calculation leaves out thermal and zero-point expansion."]}, "run_times": {"this_property": ["Our DFT code, r²SCAN+rVV10 single point with Bader charges (68 atoms, 64 k-points): 55 s on 16 vCPUs (Intel Xeon)."]}}